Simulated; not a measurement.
{"step": "SiH2N(C(CH3)(NCH3))(CH3)* → Me-amd* + SiH2*", "abbreviations": {"Me-amd": "N,N'-dimethylacetamidinate, C4H9N2"}, "face": "CoSi₂(111)", "about": "Part of a network of reactions for the thermal atomic layer deposition of CoSi2 on itself. The slab was cut from the crystal at rev-vdW-DF2's lattice (a = 5.349 Å), and is 10.7 Å thick, with its lowest 50% of atoms held and Si outermost. In rev-vdW-DF2 it had the lowest surface energy of 18 endings of 9 low-index faces that aren't polar, each in its smallest cell, at chemical potentials midway between those of the film's equilibria with its two neighbouring solids. In rev-vdW-DF2's tests of this slab with Cl, CO and an adatom, a finer k-mesh than the energies' moved an energy of adsorption by up to 0.02 eV (1.6%), a wider cell (where the site was the same) by 0.01 eV (1.2%), and more held layers by 0.09 eV (7.5%), where the percentages are of those energies' mean size.", "method": "Plane-wave PAW DFT in our DFT code. rev-vdW-DF2 made the structures and vibrations, from starts that learned potentials proposed, and r²SCAN+rVV10, optB88-vdW and RPBE are single points on those structures. optB88-vdW is close kin to rev-vdW-DF2, so their agreement shows little, and RPBE has no dispersion, so it binds large fragments too weakly. A star marks what is adsorbed. Each fragment is alone in its cell on a clean face, where a film that grows is crowded and rough. Energies are electronic, with no zero-point energy unless they say so. The slab is Co36Si72, with its lowest 54 atoms held, in a cell of 1.12 nm² by 27.5 Å, with a dipole correction. Its k-mesh is 2×2 shifted for structures and 3×3 shifted for energies, which are extrapolated from a Gaussian smearing of 0.2 eV. Each energy had a search for lower electronic states. rev-vdW-DF2's also tested for a magnet, and the other methods have spin only where it found one. Wavenumbers are with the slab held still, so by the reduced mass the stretch of a bond to one of its atoms is too low, by up to about half where that atom is much the lighter. Reactants and products are each at their lowest found, and apart, from runs that aren't among those timed here. Atoms count as bonded within 1.22 times the sum of their covalent radii plus 0.1 Å, and hollows of different stacking aren't told apart.", "search": "The learned potential PET-MAD began 18 scans and 40 guesses with the bonds half made, and refined the lowest, which it also tried at 24 other places. Another learned potential climbed from 32 copies of the lowest tops. DFT tried 1 of the lowest paths, and a lower one may exist. Moves between sites and conformers are taken to be faster than the step. One calculator jumped between all these structures, which is the likely cause of any warning on its trajectory's energy.", "known_errors": ["Against 15 barriers of small molecules on Ru, Rh, Ir and NiAl, derived from measurements (three are those of functionals that match molecular beams, one of them RPBE), the mean absolute error was 0.41 eV (46% of the mean size) in rev-vdW-DF2, 0.50 (55%) in r²SCAN+rVV10, 0.35 (39%) in optB88-vdW and 0.16 (18%) in RPBE. On average rev-vdW-DF2 put the 7 from the gas 0.56 eV (77%) too low, the 5 splittings on the surface 0.29 eV (31%) too low and the 3 recombinations 0.28 eV (22%) too high. In rev-vdW-DF2, 29 differences between them of over 0.2 eV (0.87 on average) were 58% off, and 86% had the right sign. So rev-vdW-DF2 missed our pass mark (0.2 eV and 25%, with differences under 50% off and 85% right in sign). RPBE met it. Trends between faces are barely tested. No measured case had a halogen, a precursor or a large ligand, or was on Mo or a silicide.", "A random 162 steps were searched again on PET-MAD alone, about three times as hard and from another seed. In rev-vdW-DF2 its top was over 0.1 eV lower (about 14% of a typical barrier) in 24, and that much higher in 11. Only 10 of the lower ones were converged saddles that lead to the products, and those were at most 0.5 eV lower.", "As a test of the program alone, VASP made r²SCAN+rVV10 single points on the same structures for 1099 steps of smaller fragments without spin. Its barriers differed from our DFT code's by a mean 0.004 eV (0.6% of their mean size), and by at most 0.03."], "outcome": "The top is a saddle that was converged on DFT's forces, with a negative curvature along its mode. DFT relaxations from its two sides gave the structures before and after it. Those could stop at 0.05 eV/Å, so either may be a shelf and no true minimum.", "top_above_the_reactants_eV": {"rev-vdW-DF2": 0.74, "r²SCAN+rVV10": 0.67, "optB88-vdW": 0.81, "RPBE": 0.87, "range": "0.20 eV, 26% of their mean size (0.14 eV without RPBE)"}, "reaction_energy_eV": {"rev-vdW-DF2": 0.28, "r²SCAN+rVV10": 0.13, "optB88-vdW": 0.35, "RPBE": 0.24, "range": "0.22 eV, 88% of their mean size (0.22 eV without RPBE)", "signs": "agree"}, "rates": {"about": "By transition-state theory, at kT/h over the highest in free energy of the top and the two sides, with no tunnelling, diffusion or count of equivalent paths. Where two fragments meet, a constant is per site, and is to be multiplied by both coverages. The adsorbate's atoms vibrate harmonically on a rigid slab, with imaginary modes and those under 50 cm⁻¹ raised to that, which understates the entropy of what is loosely bound.", "°C": [200, 300, 400], "forward": {"rev-vdW-DF2_zero_point_change_to_the_top_eV": -0.02, "rev-vdW-DF2_prefactor_over_the_top_at_300_°C_per_s": "2.4e+12", "log10_rate_constant_per_s": {"rev-vdW-DF2": [4.7, 6.1, 7.0], "r²SCAN+rVV10": [5.5, 6.7, 7.6], "optB88-vdW": [3.9, 5.4, 6.5], "RPBE": [3.4, 5.0, 6.1], "range": [2.1, 1.7, 1.5], "range_without_RPBE": [1.6, 1.3, 1.1]}}, "backward": {"rev-vdW-DF2_zero_point_change_to_the_top_eV": 0.02, "rev-vdW-DF2_prefactor_over_the_top_at_300_°C_per_s": "6.9e+11", "log10_rate_constant_per_s": {"rev-vdW-DF2": [6.8, 7.6, 8.2], "r²SCAN+rVV10": [6.0, 7.0, 7.7], "optB88-vdW": [6.7, 7.6, 8.2], "RPBE": [5.0, 6.2, 7.0], "range": [1.8, 1.4, 1.2], "range_without_RPBE": [0.8, 0.6, 0.5]}}}, "in_rev-vdW-DF2": {"apart": {"SiH2N(C(CH3)(NCH3))(CH3)*": "N to 1 Si; Si to 1 Co and 2 Si", "Me-amd*": "N to 1 Co; N to 1 Si", "SiH2*": "Si to 1 Co and 2 Si"}, "along_the_path": {"before": {"eV_against_the_top_on_the_structures_mesh": -0.06, "parting_N11–Si16_Å": 2.01, "bonded": "N to 1 Co; N to 1 Si; Si to 1 Co and 2 Si"}, "top": {"eV_against_the_top_on_the_structures_mesh": 0.0, "parting_N11–Si16_Å": 2.33, "bonded": "N to 1 Co; N to 1 Si; Si to 1 Co and 2 Si"}, "after": {"eV_against_the_top_on_the_structures_mesh": -0.34, "parting_N11–Si16_Å": 3.37, "bonded": "N to 1 Co; N to 1 Si; Si to 1 Co and 2 Si"}}, "at_the_top": {"bonds_to_the_slab_Å": {"N5–Co(s)": [2.02], "N11–Si(s)": [1.88], "Si16–Co(s)": [2.23], "Si16–Si(s)": [2.48, 2.71]}, "own_bonds_Å": {"C1–N5": 1.48, "N5–C6": 1.32, "C6–C7": 1.5, "C6–N11": 1.38, "N11–C12": 1.47, "N11–Si16": 2.33, "Si16–H17": 1.5, "Si16–H18": 1.5}, "bader_charge_e": -0.36, "bader_charges_e": {"C1": 0.29, "N5": -1.1, "C6": 0.98, "C7": 0.02, "N11": -1.41, "C12": 0.31, "Si16": 1.6}, "work_function_eV": {"clean": 5.15, "with_it": 3.62}, "d_band_centre_of_the_bonded_atoms_when_clean_eV": -1.26, "largest_move_of_a_slab_atom_Å": 0.42, "wavenumbers_cm-1": "138i 69 81 103 118 153 155 214 222 245 261 275 317 356 365 422 487 523 554 591 615 770 802 905 949 1001 1016 1072 1094 1110 1123 1149 1313 1356 1381 1405 1406 1424 1434 1438 1444 1458 1526 2076 2104 2924 2930 2944 2985 3003 3009 3017 3037 3091", "structure_Å": "C1 0.00 0.00 2.44; H2 -0.40 0.71 3.18; H3 0.69 -0.70 2.93; H4 0.58 0.57 1.70; N5 -1.10 -0.71 1.75; C6 -1.93 -1.38 2.51; C7 -1.76 -1.54 4.00; H8 -1.92 -2.59 4.29; H9 -2.52 -0.94 4.53; H10 -0.77 -1.24 4.34; N11 -3.08 -1.87 1.94; C12 -3.87 -2.89 2.65; H13 -3.32 -3.85 2.70; H14 -4.80 -3.06 2.09; H15 -4.14 -2.56 3.66; Si16 -4.54 -0.09 1.61; H17 -5.43 -0.41 2.78; H18 -3.40 0.72 2.16; Co(s) -1.25 -0.59 -0.27; Si(s) -3.14 -1.81 0.07; Co(s) -4.96 -0.59 -0.52; Si(s) -5.05 1.73 -0.01"}}, "run_times": ["a search for a fragment's poses with the learned potential PET-MAD (126 atoms): 1,363 s on 16 vCPUs (AMD EPYC).", "a search for a step's saddles with the learned potential PET-MAD (126 atoms): 1,421 s on 16 vCPUs (AMD EPYC).", "rev-vdW-DF2 search for a saddle and its ends in our DFT code, with the learned potential PET-MAD choosing the steps (126 atoms): 633 s on 16 vCPUs (AMD EPYC).", "rev-vdW-DF2 relaxation of a slab in our DFT code (108 atoms): 32 s on 16 vCPUs (AMD EPYC).", "rev-vdW-DF2 single point on a slab in our DFT code, with a search for lower electronic states, 3 runs (108 to 126 atoms): 19 to 431 s each on 16 vCPUs (AMD EPYC).", "r²SCAN+rVV10 single point on a slab in our DFT code, with a search for lower electronic states, 2 runs (108 to 126 atoms): 115 to 254 s each on 16 vCPUs (AMD EPYC).", "optB88-vdW single point on a slab in our DFT code, with a search for lower electronic states, 2 runs (108 to 126 atoms): 45 to 64 s each on 16 vCPUs (AMD EPYC).", "RPBE single point on a slab in our DFT code, with a search for lower electronic states, 2 runs (108 to 126 atoms): 34 to 65 s each on 16 vCPUs (AMD EPYC).", "searches for saddles and their ends with a learned potential, and not DFT (126 atoms): 24 s on one shared H100.", "rev-vdW-DF2 force constants of an adsorbate by finite differences in our DFT code, 3 runs (126 atoms): 630 to 1,038 s each on 16 vCPUs (AMD EPYC)."]}